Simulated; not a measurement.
{"formula": "MgCrF5", "space_group": "P2_1/c", "property": "band gap and magnetic moments under pressure", "method": {"name": "r²SCAN+U (U = 1 eV on Cr), from cells of slightly less and more volume with the shape and atoms relaxed, at 0 K", "program": "dft", "known_error": "In our tests of r²SCAN on nine mostly stiff crystals without moments, the gap's dE/d ln V was on average 1.0 eV from the measured one and its dE/dP 7 meV per GPa, though a soft crystal's error per GPa can be many times that, and those tests say nothing of a magnet's slopes."}, "notes": ["The remaining notes are on the crystal's structure and ground state.", "In our tests on five chlorides and bromides, the gap in r²SCAN with a U was up to 1.5 eV too narrow. We have tested no fluoride, whose gap may be several eV too narrow.", "r²SCAN+U can choose the wrong magnetic order, or give one to a crystal that really has none."], "caution": "Some of these results are doubtful; see the notes after them.", "structure": {"cell": {"a": 5.025, "b": 9.589, "c": 7.275, "beta": 109.16}, "sites": [["Mg", "4e", 0.0214, 0.0099, 0.2287], ["Cr", "4e", 0.399, 0.2425, 0.6233], ["F", "4e", 0.0931, 0.1174, 0.5986], ["F", "4e", 0.1467, 0.1068, 0.0114], ["F", "4e", 0.2857, 0.6402, 0.3391], ["F", "4e", 0.3582, 0.1821, 0.3615], ["F", "4e", 0.3649, 0.593, 0.7719]], "relaxed_in": "r²SCAN+U (U = 1 eV on Cr)", "starting_structure": "a guess, made by putting other elements into a known structure and scaling its cell"}, "values": {"gap_slope_with_pressure_meV_per_GPa": null, "gap_slope_with_log_volume_eV": null, "least_direct_gap_slope_with_log_volume_eV": null, "log_moment_slope_with_log_volume": 0.01, "hydrostatic_bulk_modulus_GPa": 51.0}, "ground_state": {"method": "r²SCAN+U", "program": "dft", "energy_above_hull_meV_per_atom": 55, "band_gap_eV": 3.14, "magnetic_order": "ferromagnetic", "kind_of_order_is_decided_in_this_method": false}, "notes_on_the_results": {"notes": ["With 2% less and more volume (steps of 0.02 in ln V), and the shape and atoms relaxed, in the same magnetic order, the pressure changes by +1.13 and −0.91 GPa, which is a bulk modulus of 51.0 GPa. Each 1% of volume changes a by 0.52%, b by 0.10% and c by 0.32%, and the angles too.", "The r²SCAN+U gap changes by +15 meV when squeezed and by −2 meV when stretched. Those make no single slope. The squeezed side alone gives a dE/d ln V of −0.74 eV and the stretched side −0.11, and neither counts as a result.", "The least direct gap changes by +15 meV when squeezed and by −2 meV when stretched. Those make no single slope. The squeezed side alone gives a dE/d ln V of −0.74 eV and the stretched side −0.11, and neither counts as a result.", "The integral of the spin density's size, which is 0.44 μB per atom, changes by −0.03% when squeezed and by +0.02% when stretched, so d ln m/d ln V is 0.01. The net moment doesn't change.", "The remaining notes are on the crystal's structure and ground state.", "Another structure of this formula, one built by analogy with a form of BaCrF₅, in space group P2_12_12_1, lies 12 meV per atom below the crystal.", "The magnetic order is undecided, since the lowest states are too close to rank with confidence.", "The gap depends on the order: in r²SCAN+U and on the same k-points, another state, with opposed spins and no net moment, has a gap that is 0.10 eV wider."]}, "run_times": {"this_property": ["r²SCAN+U relaxation in a fixed cell, 9 runs (28 atoms, 120 k-points, spin-polarised): from 53 s (3 steps) to 2.0 min (4 steps) on 16 vCPUs (Intel Xeon), summing to 13 min.", "r²SCAN+U single point with band energies, 3 runs (28 atoms, 120 k-points, spin-polarised): from 39 s to 89 s (both of those: bands at 78 k-points) on 16 vCPUs (Intel Xeon), summing to 2.9 min.", "Together these used 4.2 vCPU-hours."]}}